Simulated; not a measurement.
{"material": "amorphous Si₆₇P₂₈K₅ oxide", "family": "silicate glasses and oxynitrides", "design": {"base": "Si", "second": "P", "second_percent": 28, "third": "K", "third_percent": 5, "fourth": null, "fourth_percent": 0, "nitrogen": 0}, "nominal_atomic_percent": {"K": 1.63, "O": 67.37, "P": 9.14, "Si": 21.86}, "method": "One cell of this glass, which learned potentials quenched from the melt and DFT then relaxed. One cell's values scatter about the glass's. Springs kept the hot anions from pairing. So fast a quench leaves more disorder than a real glass has, and the composition may really crystallise or unmix. VASP then calculated the cells in r²SCAN+rVV10 at one k-point, without spin. A cell counts as relaxed if no force is over 0.15 eV/Å. A learned potential proposes how the ions follow a strain or a field, and directions in which it slides are pinned. That can leave one cell's modulus a fifth too high. The moduli are Voigt's averages, an upper bound. Neighbours are counted within 1.32 times the cation's usual distance to its three nearest anions, and their means are over the cations. The mean bond length averages each kind of bond's median. The formation energy is from the elements' crystals and molecules, whose runs had their own cutoff and k-meshes, with no correction. The electrons' responses are plain r²SCAN's. The spectrum is of independent electrons on a finer mesh, with the empty bands raised by HSE06's shift. Tauc's line is fitted where α is 30,000 to 200,000 per cm, and no gap is given where it ends well below the cells' lowest transitions. The index is at 633 nm, from ε∞ in a finite field, with that spectrum's dispersion.", "check_against_measurements": {"summary": "Against measurements on dense films and bulk glasses of oxides and oxynitrides, this method's mean error, and its root-mean-square error in a change, were: density 1% low and 5% (45 cases); Young's modulus 18% low and 21% (29 cases); index 1% high and 3% (34 cases); dielectric constant κ 3% low and 37% (76 cases); Tauc gap 13% low and 23% (31 cases, and 1 with no value). Over amorphous materials of all sorts, they were 1% high and 2% for 50 bond lengths, and 1% high and 13% for 53 coordination numbers. No formation energy or thermal conductivity was compared.", "properties": {"density": {"bar": "met", "least_change_taken_as_resolved": "12%"}, "Young's modulus": {"bar": "missed, with an error in a change of 21% (23% among films), against a bar of 11% and 64% for predicting no change", "least_change_taken_as_resolved": "26%"}, "refractive index": {"bar": "missed, with an error in a change of 4.1% among films, against a bar of 3.5% and 19% for predicting no change", "least_change_taken_as_resolved": "7%"}, "dielectric constant κ": {"bar": "missed, with an error in a change of 37% (45% among films), against a bar of 15% and 90% for predicting no change", "least_change_taken_as_resolved": "57%"}, "Tauc gap": {"bar": "missed, with an error in a change of 23%, against a bar of 9% and 39% for predicting no change", "least_change_taken_as_resolved": "26%"}, "mean bond length": {"bar": "missed, with an error in a change of 2.7% among films, against a bar of 2% and 22% for predicting no change", "least_change_taken_as_resolved": "4%"}, "mean coordination number": {"bar": "missed, with an error in a change of 13% (15% among films), against a bar of 10% and 69% for predicting no change", "least_change_taken_as_resolved": "17%"}}}, "atoms_in_the_cell": {"K": 2, "O": 65, "P": 8, "Si": 22}, "density_g_per_cm3": 2.325, "youngs_modulus_gpa": 48.997, "mean_coordination": 4.25, "mean_bond_length_angstrom": 1.756, "formation_energy_ev_per_atom": -2.749, "static_dielectric_constant": 4.493, "refractive_index": 1.481, "tauc_gap_ev": 7.628, "bulk_modulus_gpa": 30.171, "shear_modulus_gpa": 19.928, "electronic_dielectric_constant": 2.171, "hse06_gap_between_levels_at_gamma_ev": 5.55, "failures": [], "structure_from_the_learned_potential": {"cubic_cell_side_angstrom": 11.201, "positions_angstrom": {"K": [[2.402, 8.718, 4.087], [6.505, 2.632, 5.187]], "O": [[11.114, 6.43, 1.076], [10.007, 0.251, 4.109], [5.64, 2.991, 9.296], [4.221, 3.508, 0.347], [2.009, 5.741, 10.707], [2.605, 2.621, 2.193], [2.161, 2.639, 9.056], [9.229, 0.066, 9.882], [0.316, 1.282, 2.113], [9.117, 8.753, 10.292], [6.469, 9.14, 2.336], [2.396, 0.8, 0.384], [7.672, 10.497, 0.345], [1.385, 10.02, 6.052], [0.282, 9.712, 3.029], [8.988, 3.94, 4.859], [8.246, 7.185, 3.562], [8.675, 4.242, 1.328], [1.611, 2.351, 6.531], [9.645, 9.074, 4.758], [9.434, 2.006, 8.029], [2.197, 6.723, 8.319], [9.032, 9.865, 2.485], [10.425, 4.747, 2.986], [6.579, 10.039, 6.649], [0.215, 2.403, 4.439], [6.117, 6.672, 2.205], [9.381, 6.424, 5.747], [6.531, 0.969, 8.026], [4.314, 8.175, 1.566], [4.189, 5.047, 9.396], [3.615, 9.899, 10.913], [1.704, 5.871, 2.89], [0.05, 4.481, 6.089], [7.053, 2.279, 0.559], [1.882, 8.115, 0.623], [7.147, 10.046, 9.178], [9.198, 2.397, 2.926], [4.112, 1.888, 7.396], [4.689, 6.834, 6.948], [1.468, 9.166, 8.488], [0.881, 2.879, 0.148], [7.371, 4.692, 3.311], [6.457, 4.723, 11.011], [0.297, 7.426, 9.792], [4.926, 4.52, 5.744], [10.881, 7.166, 3.681], [3.564, 6.393, 4.723], [0.027, 7.493, 7.231], [8.72, 11.075, 7.548], [4.354, 0.749, 9.658], [8.513, 3.55, 9.961], [9.012, 4.502, 7.473], [6.06, 6.567, 4.84], [2.156, 0.241, 8.007], [5.015, 0.537, 0.935], [3.868, 7.491, 10.188], [7.039, 0.48, 2.534], [2.25, 4.063, 4.7], [10.983, 3.837, 9.143], [5.293, 2.495, 2.557], [10.924, 10.843, 7.747], [11.162, 1.242, 9.453], [4.008, 4.718, 2.777], [6.377, 8.03, 0.055]], "P": [[0.913, 7.628, 8.368], [5.888, 7.978, 1.424], [10.164, 9.994, 3.588], [8.329, 9.961, 10.239], [1.211, 10.348, 7.46], [9.932, 0.608, 8.56], [4.835, 6.009, 5.744], [7.212, 10.762, 7.733]], "Si": [[10.538, 1.631, 3.367], [6.945, 6.219, 3.545], [3.122, 6.208, 9.588], [1.534, 1.874, 1.237], [0.98, 6.909, 11.199], [5.123, 4.121, 10.327], [3.416, 8.42, 0.207], [8.918, 4.036, 3.044], [9.527, 7.436, 4.515], [9.455, 3.55, 8.678], [2.88, 5.241, 3.815], [0.111, 6.021, 2.638], [2.528, 1.821, 7.707], [1.01, 3.367, 5.428], [7.724, 3.74, 0.17], [9.654, 4.839, 5.999], [6.141, 1.48, 1.611], [7.571, 10.272, 1.959], [0.703, 2.668, 9.77], [4.035, 3.351, 1.952], [3.831, 0.251, 11.088], [5.168, 1.639, 8.609]]}}, "structure_relaxed_by_dft": {"cubic_cell_side_angstrom": 11.231, "positions_angstrom": {"K": [[2.366, 8.714, 4.133], [6.576, 2.668, 5.213]], "O": [[11.15, 6.457, 1.068], [10.04, 0.24, 4.11], [5.639, 2.99, 9.323], [4.233, 3.521, 0.339], [2.016, 5.766, 10.716], [2.63, 2.621, 2.194], [2.164, 2.636, 9.095], [9.255, 0.077, 9.926], [0.329, 1.296, 2.134], [9.155, 8.789, 10.303], [6.49, 9.158, 2.323], [2.395, 0.808, 0.38], [7.698, 10.507, 0.34], [1.32, 10.088, 6.059], [0.266, 9.724, 3.026], [9.022, 3.976, 4.859], [8.253, 7.205, 3.592], [8.705, 4.229, 1.326], [1.625, 2.391, 6.561], [9.668, 9.098, 4.76], [9.477, 2.015, 8.056], [2.208, 6.762, 8.335], [9.045, 9.895, 2.5], [10.468, 4.749, 2.97], [6.617, 10.077, 6.681], [0.203, 2.39, 4.482], [6.137, 6.695, 2.222], [9.416, 6.45, 5.768], [6.54, 0.962, 8.068], [4.345, 8.177, 1.557], [4.208, 5.071, 9.426], [3.627, 9.928, 10.975], [1.703, 5.912, 2.901], [0.049, 4.5, 6.098], [7.076, 2.275, 0.55], [1.899, 8.127, 0.629], [7.183, 10.085, 9.21], [9.225, 2.399, 2.953], [4.117, 1.882, 7.426], [4.714, 6.792, 6.97], [1.476, 9.197, 8.475], [0.885, 2.898, 0.161], [7.403, 4.701, 3.304], [6.478, 4.723, 11.038], [0.321, 7.475, 9.811], [4.916, 4.498, 5.749], [10.883, 7.179, 3.673], [3.572, 6.385, 4.745], [0.033, 7.505, 7.253], [8.742, 11.125, 7.594], [4.359, 0.743, 9.69], [8.534, 3.545, 9.98], [9.042, 4.501, 7.484], [6.064, 6.529, 4.852], [2.14, 0.25, 8.007], [5.018, 0.556, 0.94], [3.874, 7.519, 10.211], [7.051, 0.479, 2.527], [2.228, 4.07, 4.673], [11.013, 3.855, 9.175], [5.322, 2.522, 2.551], [10.943, 10.872, 7.817], [11.185, 1.258, 9.5], [4.002, 4.743, 2.762], [6.409, 8.025, 0.057]], "P": [[0.923, 7.661, 8.381], [5.916, 7.987, 1.423], [10.186, 10.016, 3.59], [8.365, 9.995, 10.265], [1.184, 10.393, 7.475], [9.958, 0.623, 8.609], [4.839, 5.987, 5.755], [7.241, 10.8, 7.768]], "Si": [[10.57, 1.632, 3.385], [6.962, 6.222, 3.557], [3.138, 6.234, 9.598], [1.542, 1.885, 1.246], [0.988, 6.935, 11.218], [5.139, 4.132, 10.35], [3.431, 8.441, 0.21], [8.954, 4.044, 3.042], [9.545, 7.457, 4.531], [9.484, 3.563, 8.702], [2.877, 5.255, 3.812], [0.107, 6.038, 2.631], [2.528, 1.833, 7.733], [1.008, 3.38, 5.441], [7.75, 3.739, 0.163], [9.684, 4.861, 6.016], [6.157, 1.489, 1.608], [7.591, 10.298, 1.956], [0.702, 2.684, 9.81], [4.051, 3.367, 1.947], [3.833, 0.255, 11.125], [5.173, 1.633, 8.641]]}}, "run_times": ["melt and quench on the learned potential PET-MAD-S 1.6 (with VASP's single points, to correct its pressure), 6 runs (96 to 104 atoms): 4,687 to 5,685 s each on 4 vCPUs (AMD EPYC).", "r²SCAN+rVV10 relaxation in VASP, 6 runs (96 to 104 atoms): 238 to 661 s each on 16 vCPUs (AMD EPYC, Intel Xeon).", "r²SCAN response to a field in VASP, 4 runs (96 to 104 atoms): 1,009 to 2,187 s each on 16 vCPUs (AMD EPYC, Intel Xeon).", "r²SCAN response to a field in VASP (again, by damped steps, as the Born charges had missed their sum rule), 2 runs (96 to 99 atoms): 2,075 to 3,168 s each on 16 vCPUs (AMD EPYC).", "r²SCAN+rVV10 force constants in VASP, 4 runs (96 to 104 atoms): 474 to 941 s each on 16 vCPUs (AMD EPYC, Intel Xeon).", "r²SCAN+rVV10 elastic constants in VASP, 6 runs (96 to 104 atoms): 637 to 1,464 s each on 16 vCPUs (AMD EPYC, Intel Xeon).", "HSE06 levels in VASP, 4 runs (96 to 104 atoms): 86 to 222 s each on 16 vCPUs (AMD EPYC).", "r²SCAN optical spectrum in VASP, 4 runs (96 to 104 atoms): 399 to 569 s each on 16 vCPUs (AMD EPYC, Intel Xeon)."]}